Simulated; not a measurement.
{"formula": "NaH", "space_group": "Fm-3m", "property": "the cohesive energy", "method": {"name": "diffusion Monte Carlo on cohesion, starting from the crystal as relaxed in r²SCAN", "program": "QMCPACK 4.4.0; Quantum ESPRESSO 7.5", "as_run": ["QMCPACK calculated the energy by diffusion Monte Carlo, with the nodes of LDA's orbitals, for the structure that r²SCAN relaxed, and moved no atom."], "by_quantity": ["cohesive energy: diffusion Monte Carlo"], "in_general": "Fixed-node diffusion Monte Carlo on LDA's orbitals with ccECP pseudopotentials, extrapolated from two supercells and two time steps, without vibrations or spin–orbit coupling. In our tests this set-up missed twelve simple crystals' measurements without zero-point energy (Goldzak et al., 2022) by 0.05 eV per atom on average and 0.12 at most. r²SCAN's average was 0.06. This set-up missed some compounds of Ti or later groups' metals by up to 0.8. Quantum ESPRESSO gives the crystal's orbitals and size corrections, and QMCPACK its energy. The free atoms are QMCPACK's on PySCF's orbitals, or PySCF's alone for H, Li, Be, Na and Mg. Our own scripts extrapolate the energies.", "caveats": ["The error is that of the walks' statistics and of the extrapolation from two supercells to an endless crystal, with an allowance for the fixed nodes and the pseudopotentials. That allowance, 0.06 eV per atom, mostly cancels between two forms of one formula. But a run scatters by about 0.02, or about its statistical error where that is larger, and such scatter doesn't cancel."]}, "notes": ["QMCPACK calculated the energy by diffusion Monte Carlo, with the nodes of LDA's orbitals, for the structure that r²SCAN relaxed, and moved no atom.", "The error is that of the walks' statistics and of the extrapolation from two supercells to an endless crystal, with an allowance for the fixed nodes and the pseudopotentials. That allowance, 0.06 eV per atom, mostly cancels between two forms of one formula. But a run scatters by about 0.02, or about its statistical error where that is larger, and such scatter doesn't cancel. The statistical error is a chosen aim, which longer walks would lower."], "values": {"cohesive_energy_by_diffusion_Monte_Carlo_in_eV_per_atom": 2.03, "correction_by_diffusion_Monte_Carlo_to_the_cohesive_energy_in_eV_per_atom": 0.04}, "structure": {"cell": {"a": 4.794}, "sites": [["Na", "4a", 0, 0, 0], ["H", "4b", 0.5, 0.5, 0.5]], "relaxed_in": "r²SCAN", "starting_structure": "a measured one from the Crystallography Open Database"}, "notes_on_the_results": {"notes": ["Cohesive energy by diffusion Monte Carlo: 2.03 ± 0.07 eV per atom, from free atoms with the same pseudopotentials, without zero-point motion.", "r²SCAN itself gives 1.99 eV per atom, so the correction by diffusion Monte Carlo is 0.04 ± 0.07.", "The walks were in supercells of 32 and 128 atoms at a time step of 0.025 Ha⁻¹, and in the smaller at 0.05 too. Their cohesive energies were first corrected in LDA, by −0.001 and +0.000 eV per atom for their k-points, and by −0.105 and −0.026 for their size, after Kwee, Zhang and Krakauer (2008). The extrapolation to an endless crystal then changes the larger's by +0.011, and that to no time step by −0.013. The walks' statistics alone give an error of 0.005."], "on_the_method": {"uncertainty_of_the_calculation": {"cohesive energy": "0.07 eV per atom"}}}, "run_times": {"this_calculation": ["Quantum ESPRESSO, LDA ground states without and with the KZK finite-size correction (2 atoms, 8×8×8 k-mesh, 180 Ry cutoff): 6 s on 16 vCPUs (AMD EPYC)."]}}